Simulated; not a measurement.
{"step": "Si2Cl6* → SiCl2SiCl3* + Cl*", "covered_by": "PF3*, 6 in the cell, or 3.8 a nm²", "face": "IrSi(011)", "about": "Part of a network of reactions for the thermal atomic layer deposition of IrSi on itself. The slab was cut from the crystal at rev-vdW-DF2's lattice (a = 5.556, b = 3.295, c = 6.265 Å), and is 7.4 Å thick, with its lowest 50% of atoms held and Si outermost. In rev-vdW-DF2 it had the lowest surface energy, by only 1 to 3%, of 38 endings of 9 low-index faces that aren't polar, each in its smallest cell, at chemical potentials midway between those of the film's equilibria with its two neighbouring solids. In rev-vdW-DF2's tests of this slab with Cl, CO and an adatom, a finer k-mesh than the energies' moved an energy of adsorption by up to 0.03 eV (1.6%), and more held layers by 0.07 eV (4.1%), where the percentages are of those energies' mean size.", "method": "Plane-wave PAW DFT in our DFT code. rev-vdW-DF2 made the structures and vibrations, from starts that learned potentials proposed, and r²SCAN+rVV10, optB88-vdW and RPBE are single points on those structures. optB88-vdW is close kin to rev-vdW-DF2, so their agreement shows little. RPBE has no dispersion, so it binds large fragments too weakly, to the slab and to each other. A star marks what is adsorbed. Energies are electronic, with no zero-point energy unless they say so. PET-MAD ran with D3 dispersion. The slab is Ir48Si48, with its lowest 48 atoms held, in a cell of 1.57 nm² by 27.5 Å, with a dipole correction. Its k-mesh is 2×2 shifted for structures and 2×2 shifted for energies, which are extrapolated from a Gaussian smearing of 0.2 eV. Each energy had a search for lower electronic states. rev-vdW-DF2's also tested for a magnet, and the other methods have spin only where it found one. In a bond or a structure the slab's atoms are marked (s) and the layer's (l), and z is from the slab's highest atom under the layer alone. Atoms count as bonded within 1.22 times the sum of their covalent radii plus 0.1 Å, and hollows of different stacking aren't told apart. Wavenumbers are with the slab held still, so by the reduced mass the stretch of a bond to one of its atoms is too low, by up to about half where that atom is much the lighter. The layer is held still too, so the stretch of a heavy atom's bond to one of its light atoms can be several times too low. The layer's copies are spectators, and whatever the equation names is added to them. Every structure has that same count, which stay whole on the slab but are arranged anew, and its energy is taken against the layer alone, as its own search arranged it, which needn't be the lowest way. What is added can squeeze the spectators into the rest of a small cell, which can cost more than on a wide face at this coverage. Only a metal atom that is added, bare or in a complex, may bond to spectators, and not if one of its ligands is their like. Any other bond to one counts as another species, and so as another step. Whether such a layer would form, or last at a process's temperature, isn't tested here. Each reactant and product is at its lowest found, in a cell of its own with the whole layer. But Si2Cl6* was sought by landing the free molecule, so a lower form may lie behind a barrier. A path may pass through such a form, and the values still count from the given one.", "the_layer_alone_in_rev-vdW-DF2": {"copies_by_their_bonds": {"P to 1 Ir": 6}}, "search": "The learned potential PET-MAD began 18 scans and 40 guesses with the bonds half made, tried tops in 80 further arrangements of the spectators, and refined the lowest. DFT tried 2 of its lowest paths, and a lower one may exist. Moves between sites, of the spectators too, are taken to be faster than the step.", "known_errors": ["Against 15 barriers of small molecules on Ru, Rh, Ir and NiAl, derived from measurements (three are those of functionals that match molecular beams, one of them RPBE), the mean absolute error was 0.41 eV (46% of the mean size) in rev-vdW-DF2, 0.50 (55%) in r²SCAN+rVV10, 0.35 (39%) in optB88-vdW and 0.16 (18%) in RPBE. On average rev-vdW-DF2 put the 7 from the gas 0.56 eV (77%) too low, the 5 splittings on the surface 0.29 eV (31%) too low and the 3 recombinations 0.28 eV (22%) too high. In rev-vdW-DF2, 29 differences between them of over 0.2 eV (0.87 on average) were 58% off, and 86% had the right sign. So rev-vdW-DF2 missed our pass mark (0.2 eV and 25%, with differences under 50% off and 85% right in sign). RPBE met it. Trends between faces are barely tested. No measured case had a halogen, a precursor or a large ligand, or was on Mo or a silicide.", "That check is of clean faces. Among spectators only two values were checked, water's binding among O on Ru and CO's barrier to burning among O on Rh (with 0.44 of a layer, against the measured 0.5), and the mean absolute error was 0.18 eV (20% of the mean size) in rev-vdW-DF2, 0.33 (37%) in r²SCAN+rVV10, 0.18 (21%) in optB88-vdW and 0.27 (30%) in RPBE. These are too few for a pass.", "A lower arrangement may exist. A fragment that is no step's reactant has seldom had such a start.", "Of 161 random states and tops on covered faces, a search twice as long from another seed found one lower by over 0.1 eV for 29 (18%), by 1.12 eV at most, and only a higher one for 25. It found one for 1 of the 2 that had none.", "In 14 random cases with no spin in the narrower cells, VASP's r²SCAN+rVV10 gave the saddles' heights over their two ends within 0.008 eV of this program's on average (1.0% of their mean size), and 0.04 eV at worst."], "outcome": "The top is a saddle that was converged on DFT's forces, with a negative curvature along its mode. DFT relaxations from its two sides gave the structures before and after it. Those could stop at 0.05 eV/Å, so either may be a shelf and no true minimum. The saddle's mode hardly changes the reacting Si–Cl distance, so it's mainly another motion, such as a turn, a slide or an approach to the slab.", "top_above_the_reactants_eV": {"covered": {"rev-vdW-DF2": 1.38, "r²SCAN+rVV10": 1.3, "optB88-vdW": 1.35, "RPBE": 2.11, "range": "0.81 eV, 53% of their mean size (0.08 eV without RPBE)"}, "clean": {"rev-vdW-DF2": 0.68, "r²SCAN+rVV10": 0.74, "optB88-vdW": 0.72, "RPBE": 1.11}}, "top_above_the_free_molecule_eV": {"covered": {"rev-vdW-DF2": 0.87, "r²SCAN+rVV10": 0.68, "optB88-vdW": 0.59, "RPBE": 2.52, "range": "1.93 eV, 166% of their mean size (0.28 eV without RPBE)", "signs": "agree"}, "clean": {"rev-vdW-DF2": 0.12, "r²SCAN+rVV10": 0.08, "optB88-vdW": 0.0, "RPBE": 1.51}}, "rise_of_the_top_from_the_clean_face_eV": {"rev-vdW-DF2": 0.75, "r²SCAN+rVV10": 0.6, "optB88-vdW": 0.6, "RPBE": 1.01, "range": "0.41 eV, 55% of their mean size (0.15 eV without RPBE)", "signs": "agree"}, "rates": {"about": "By transition-state theory, at kT/h over the highest in free energy of the top and the two sides, with no tunnelling, diffusion or count of equivalent paths. Where two fragments meet, a constant is per site, and is to be multiplied by both coverages. The adsorbate's atoms vibrate harmonically on a rigid slab, with imaginary modes and those under 50 cm⁻¹ raised to that, which understates the entropy of what is loosely bound. They leave out the layer's own vibrations and the entropy of its arrangements. The products apart have no energy here, so no rise to them is counted.", "°C": [200, 300, 400], "forward": {"rev-vdW-DF2_zero_point_change_to_the_top_eV": -0.03, "rev-vdW-DF2_prefactor_over_the_top_at_300_°C_per_s": "1.1e+12", "log10_rate_constant_per_s": {"rev-vdW-DF2": [-2.4, 0.2, 2.0], "r²SCAN+rVV10": [-1.6, 0.8, 2.5], "optB88-vdW": [-2.1, 0.4, 2.1], "RPBE": [-10.2, -6.3, -3.5], "range": [8.6, 7.1, 6.0], "range_without_RPBE": [0.8, 0.6, 0.5]}}, "from_the_gas": {"about": "Of an ideal gas that is trapped at every collision, and then either leaves or takes this step, on 15 sites a nm². It assumes a free way to where the path begins, which may be a ready hole in the layer, so the real chance may be orders of magnitude lower.", "collisions_per_site_and_s_at_10_Pa": [4900.0, 4500.0, 4100.0], "log10_chance_per_collision_if_the_way_in_is_free": {"rev-vdW-DF2": [-14.6, -12.8, -11.5], "r²SCAN+rVV10": [-12.6, -11.2, -10.1], "optB88-vdW": [-11.7, -10.4, -9.5], "RPBE": [-32.2, -27.3, -23.9], "range": [20.5, 16.9, 14.4], "range_without_RPBE": [2.9, 2.4, 2.0]}}}, "in_rev-vdW-DF2": {"apart": {"Si2Cl6*": "it lies clear of the slab"}, "along_the_path": {"before": {"eV_against_the_top_on_the_structures_mesh": -1.36, "parting_Si5–Cl7_Å": 2.05, "bonded": "it lies clear of the slab"}, "top": {"eV_against_the_top_on_the_structures_mesh": 0.0, "parting_Si5–Cl7_Å": 3.09, "bonded": "Cl to 1 Si"}, "after": {"eV_against_the_top_on_the_structures_mesh": -0.28, "parting_Si5–Cl7_Å": 3.48, "bonded": "Si to 1 Si; Cl to 1 Si"}}, "at_the_top": {"bonds_to_the_slab_Å": {"Cl7–Si(s)": [2.1]}, "own_bonds_Å": {"Cl1–Si2": 2.05, "Si2–Cl3": 2.06, "Si2–Cl4": 2.05, "Si2–Si5": 2.39, "Si5–Cl6": 2.08, "Si5–Cl8": 2.1}, "bader_charge_e": -0.69, "bader_charges_e": {"Cl1": -0.71, "Si2": 2.07, "Cl3": -0.71, "Cl4": -0.71, "Si5": 1.44, "Cl6": -0.69, "Cl7": -0.69, "Cl8": -0.69}, "work_function_eV": {"the_layer_alone": 5.29, "with_it": 5.71}, "moment_of_the_cell_μB": 0.57, "wavenumbers_cm-1": "26 31 33 37 48 52 72 89 96 119 127 132 141 171 184 195 204 312 329 442 495 514 558 562", "to_the_nearest_spectators_Å": ["Cl7–F(l) 2.89", "Cl4–F(l) 3.01", "Cl7–F(l) 3.08"], "structure_Å": "Cl1 0.00 0.00 7.00; Si2 -0.23 0.31 4.98; Cl3 -1.85 1.55 4.68; Cl4 1.45 1.27 4.29; Si5 -0.63 -1.75 3.84; Cl6 0.72 -3.11 4.64; Cl7 -1.73 -4.11 2.18; Cl8 -2.40 -2.19 4.87; Si(s) -2.35 -4.02 0.17; F(l) -4.32 -5.04 3.06; F(l) 3.67 2.75 2.89; F(l) 0.42 -6.31 2.35"}}, "notes": ["In RPBE the reactant lies above the free molecule at this structure, so barriers and rates from that state mean little there."], "doubts": ["Some of these results are doubtful; see the notes after them."], "notes_on_the_results": {"doubts": ["On a rigid slab the saddle has no imaginary mode, so its lowest one is left out of the rates."]}, "run_times": ["a search for a fragment's layers with the learned potential PET-MAD (144 atoms): 4,819 s on 16 vCPUs (AMD EPYC).", "anneals by molecular dynamics, and relaxations with a learned potential, and not DFT (120 atoms): 139 s on one shared H100.", "relaxations with a learned potential, and not DFT (120 atoms): 2 s on one shared H100.", "rev-vdW-DF2 relaxation of a slab in our DFT code, 5 runs (120 atoms): 153 to 353 s each on 16 vCPUs (AMD EPYC, Intel Xeon).", "rev-vdW-DF2 single point on a slab in our DFT code, with a search for lower electronic states, 4 runs (120 to 128 atoms): 55 to 1,987 s each on 16 vCPUs (AMD EPYC, Intel Xeon).", "a search for a fragment's poses with the learned potential PET-MAD (104 atoms): 406 s on 16 vCPUs (AMD EPYC).", "a search for a step's saddles with the learned potential PET-MAD, 2 runs (104 to 128 atoms): 1,311 to 2,808 s each on 16 vCPUs (AMD EPYC).", "a search for a fragment's poses among spectators with the learned potential PET-MAD (128 atoms): 850 s on 16 vCPUs (Intel Xeon).", "rev-vdW-DF2 search for a saddle and its ends in our DFT code, with the learned potential PET-MAD choosing the steps (128 atoms): 2,218 s on 16 vCPUs (Intel Xeon).", "r²SCAN+rVV10 single point on a slab in our DFT code, with a search for lower electronic states, 2 runs (120 to 128 atoms): 240 to 621 s each on 16 vCPUs (AMD EPYC, Intel Xeon).", "optB88-vdW single point on a slab in our DFT code, with a search for lower electronic states, 2 runs (120 to 128 atoms): 74 to 975 s each on 16 vCPUs (AMD EPYC, Intel Xeon).", "RPBE single point on a slab in our DFT code, with a search for lower electronic states, 2 runs (120 to 128 atoms): 57 to 489 s each on 16 vCPUs (AMD EPYC, Intel Xeon).", "rev-vdW-DF2 force constants of an adsorbate by finite differences in our DFT code, 2 runs (128 atoms): 1,055 to 1,298 s each on 16 vCPUs (Intel Xeon)."]}